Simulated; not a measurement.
{"material": "amorphous Al₀.₉La₀.₁O₁.₅ on Ge₇Sn", "family": "amorphous insulators on silicon, germanium and other cubic channels", "design": {"channel": "Ge7Sn", "host": "Al", "guest": "La", "share": 0.1, "nitrogen": 0}, "what": "band alignment of amorphous Al₀.₉La₀.₁O₁.₅ and Ge₇Sn(001), as the mean of 10 stacks", "method": "A stack is periodic, with two abrupt interfaces on Ge₇Sn(001), and has no native oxide, interlayer or hydrogen. No fixed charge is added. The insulator has just enough extra anions to take the electrons of the faces' cut bonds. The channel is an unstrained, ordered cell of eight atoms, and not a random alloy. The insulator was melted and quenched between the faces by the learned potential PET-MAD, with every mass set to 25 u, under restraints that keep the channel whole, its back bonds free of anions, the anions apart and the film unpolarised. Then r²SCAN relaxed it for up to about eight steps at one k-point, with the channel's inner planes held, and lined up the two sides by the potentials at their atoms. The insulator's edges are medians over 6 cells of the glass alone, which PET-MAD quenched and r²SCAN relaxed. They are from PBE0 with 1/ε∞ of exact exchange, in one snapshot of PET-MAD's zero-point and 300 K vibrations. The channel's edges are HSE06's at r²SCAN's lattice, with the valence edge raised as spin–orbit coupling raises r²SCAN's. The code is our DFT code, but for the channel's lattice and spin–orbit shift and the glass's ε∞, which are VASP's. VASP is version 6.6.1, in our patched build r9 for the channel, and our patched build r10 for the permittivity. Stacks and cells of the glass are tested by their structures, with limits of our own, and those that fail are left out of the means. A stack fails if no chain of bonds leads through its insulator, if it holds a molecule of N₂, or if it partly crystallised. A cell of the glass fails for either of the last two reasons, and also counts as partly crystallised if neighbouring cations' bond-order vectors q₆ overlap by over 0.5 on average. One with a bond between two anions is also run in r²SCAN on 2×2×2 k-points, and fails unless it has a gap of at least 0.5 eV there. Any that fail several tests are counted under only one. The method's own check against measurements was made without these tests. PET-MAD gives forces in two ways, as the gradient of its energy and by a quicker direct prediction, which needn't agree with it. The glass alone was quenched with the gradient. The stacks, and the glasses in the method's own check against measurements, were quenched with the direct forces. On average, the middles of the stacks' films are 93% as dense as the glass. In 4 of the 10 stacks that count, the potential bends inside the channel as if that had lost electrons to the film. The optical permittivity is from r²SCAN in VASP.", "check_against_measurements": {"summary": "This method failed its check, against internal photoemission from one group on 12 channels and photoemission from seven groups on silicon. Between channels, a change in the insulator's conduction edge over the channel's valence edge was 0.68 eV off (root mean square), where 0.5 was allowed and predicting no change gives 0.70. A change of insulator was 0.69 eV off for electrons, against 0.64, and 0.87 for holes, against 0.92. Without silica, both were about twice as far off as predicting no change. Against internal photoemission, the conduction edges of insulators other than silica lay 0.5 eV too low on silicon, on average, and 0.5 eV too high on germanium. Barriers for holes were 0.7 eV too high on average, and Al₂O₃'s and HfO₂'s on silicon 0.9 to 2.3 eV too high. Nine of the alloy channels weren't compared, SiGe among them. The channel's gap, which the barrier for electrons subtracts, is unchecked, as are the density, the permittivity and the bonds.", "properties": {}}, "caveats": ["The potential feels no long-range field, and it sets where the ions near the interface end up, and so the interface's dipole. Melting eight pairs again in r²SCAN moved their mean barriers by up to 0.7 eV, and the standard errors leave that out.", "A stack has a gap if r²SCAN gives it over 0.3 eV at its one k-point. The others are averaged in, and the mean is unsound if they are the majority.", "By our own rule, a cell is partly crystallised if its cations' strongest Bragg peak is over half a perfect crystal's. Glassy ones have 0.15 to 0.4 of it, and some lie between.", "The hybrid's gaps of these glasses can miss those of real films by about 2 eV either way. Silica's is 9.9 eV against a measured 8.9 (Afanas'ev and Stesmans, 2000)."], "caution": "Some of these results are doubtful; see the notes after them.", "against_photoemission": "This very pair wasn't compared. In the check's Al₂O₃ on Ge₇Sn, the insulator's conduction edge over the channel's valence edge is within 0.1 eV of one group's measured value, and the barrier for holes is 0.97 eV above what follows from that group's gap of the insulator. This design may miss by another amount.", "percent_of_stacks_with_a_gap": 30.0, "channel_gap_ev": 0.019, "values": {"electron_barrier_ev": null, "hole_barrier_ev": null, "insulator_gap_ev": 7.07, "density_g_cm3": 3.393, "optical_permittivity": 2.827}, "standard_errors_of_sampling": {"electron_barrier_ev": 0.177, "hole_barrier_ev": 0.189, "insulator_gap_ev": 0.139, "density_g_cm3": 0.052, "optical_permittivity": 0.036}, "standard_deviation_between_stacks_ev": 0.513, "with_the_glass_edges_from": {"r2scan": {"electron_barrier_ev": null, "hole_barrier_ev": null}, "hse06": {"electron_barrier_ev": null, "hole_barrier_ev": null}, "dielectric_dependent_pbe0_at_rest": {"electron_barrier_ev": null, "hole_barrier_ev": null}}, "tests_of_the_structures": {"stacks": {"calculated": 10, "passed": 10}, "cells_of_the_glass": {"calculated": 6, "passed": 6}}, "definitions": "The barrier for holes is the channel's valence edge less the insulator's, and that for electrons is the insulator's conduction edge less the channel's. By our own rule, the glass's valence edge passes over one filled level for every 20 anions, which in oxides usually puts it 0.2 to 0.7 eV under the highest, and with nitrogen can put it further. Its conduction edge passes over up to as many empty levels that are spread over fewer than ten atoms.", "notes_on_the_results": {"caveats": ["The channel has next to no gap in this calculation, and any that the real one has would lower the barrier for electrons."], "why_null": "Most of this design's stacks have no gap, so charge can cross their interfaces and pin the line-up. The mean barriers are left null, as are those of each stack with no gap."}, "run_times": ["r²SCAN and HSE06 on the channel's crystal in our DFT code (8 atoms): 55 s on 16 vCPUs (Intel Xeon).", "melt and quench of the insulator on the channel with PET-MAD, 10 runs (254 atoms): 532 to 3,785 s each on 16 vCPUs (AMD EPYC, Intel Xeon).", "r²SCAN relaxation of the stack in our DFT code, 10 runs (254 atoms): 186 to 644 s each on 16 vCPUs (AMD EPYC, Intel Xeon).", "melt, quench and vibrations of the glass with PET-MAD, on its energy's gradient, 6 runs (120 atoms): 4,517 to 4,738 s each on 4 vCPUs (AMD EPYC).", "r²SCAN relaxation of the glass in our DFT code, 6 runs (120 atoms): 116 to 325 s each on 16 vCPUs (AMD EPYC, Intel Xeon).", "levels of the glass in our DFT code, once with HSE06 and twice with dielectric-dependent PBE0, 6 runs (120 atoms): 191 to 395 s each on 16 vCPUs (AMD EPYC, Intel Xeon)."]}